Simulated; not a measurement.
{"step": "H2* + Cl* → HCl* + H*", "covered_by": "Cl*, 8 in the cell, or 8.5 a nm²", "face": "NiAl(110)", "about": "Part of a network of reactions for the thermal atomic layer deposition of NiAl on itself. The slab was cut from the crystal at rev-vdW-DF2's lattice (a = 2.881 Å), and is 6.2 Å thick, with its lowest 50% of atoms held and Al and Ni outermost. In rev-vdW-DF2 it had the lowest surface energy of 8 endings of 5 low-index faces that aren't polar, each in its smallest cell, at chemical potentials midway between those of the film's equilibria with its two neighbouring solids. In rev-vdW-DF2's tests of this slab with Cl, CO and an adatom, a finer k-mesh than the energies' moved an energy of adsorption by up to 0.02 eV (1.2%), a wider cell (where the site was the same) by 0.01 eV (1.1%), and more held layers by 0.04 eV (2.9%), where the percentages are of those energies' mean size.", "method": "Plane-wave PAW DFT in our DFT code. rev-vdW-DF2 made the structures and vibrations, from starts that learned potentials proposed, and r²SCAN+rVV10, optB88-vdW and RPBE are single points on those structures. optB88-vdW is close kin to rev-vdW-DF2, so their agreement shows little. RPBE has no dispersion, so it binds large fragments too weakly, to the slab and to each other. A star marks what is adsorbed. Energies are electronic, with no zero-point energy unless they say so. PET-MAD ran with D3 dispersion. The slab is Al32Ni32, with its lowest 32 atoms held, in a cell of 0.94 nm² by 25 Å, with a dipole correction. Its k-mesh is 2×2 shifted for structures and 3×3 for energies, which are extrapolated from a Gaussian smearing of 0.2 eV. Each energy had a search for lower electronic states. rev-vdW-DF2's also tested for a magnet, and the other methods have spin only where it found one. In a bond or a structure the slab's atoms are marked (s) and the layer's (l), and z is from the slab's highest atom under the layer alone. Atoms count as bonded within 1.22 times the sum of their covalent radii plus 0.1 Å, and hollows of different stacking aren't told apart. Wavenumbers are with the slab held still, so by the reduced mass the stretch of a bond to one of its atoms is too low, by up to about half where that atom is much the lighter. The layer is held still too, so the stretch of a heavy atom's bond to one of its light atoms can be several times too low. The layer's copies are spectators, and whatever the equation names is added to them. Every structure has that same count, which stay whole on the slab but are arranged anew, and its energy is taken against the layer alone, as its own search arranged it, which needn't be the lowest way. What is added can squeeze the spectators into the rest of a small cell, which can cost more than on a wide face at this coverage. Only a metal atom that is added, bare or in a complex, may bond to spectators, and not if one of its ligands is their like. Any other bond to one counts as another species, and so as another step. Whether such a layer would form, or last at a process's temperature, isn't tested here. Each reactant and product is at its lowest found, in a cell of its own with the whole layer. But H2* was sought by landing the free molecule, so a lower form may lie behind a barrier. A path may pass through such a form, and the values still count from the given one.", "the_layer_alone_in_rev-vdW-DF2": {"copies_by_their_bonds": {"Cl to 2 Al and 1 Ni": 8}}, "search": "The learned potential PET-MAD began 18 scans and 40 guesses with the bonds half made, tried tops in 128 further arrangements of the spectators, and refined the lowest. DFT tried 3 of its lowest paths, and a lower one may exist. Moves between sites, of the spectators too, are taken to be faster than the step.", "known_errors": ["Against 15 barriers of small molecules on Ru, Rh, Ir and NiAl, derived from measurements (three are those of functionals that match molecular beams, one of them RPBE), the mean absolute error was 0.41 eV (46% of the mean size) in rev-vdW-DF2, 0.50 (55%) in r²SCAN+rVV10, 0.35 (39%) in optB88-vdW and 0.16 (18%) in RPBE. On average rev-vdW-DF2 put the 7 from the gas 0.56 eV (77%) too low, the 5 splittings on the surface 0.29 eV (31%) too low and the 3 recombinations 0.28 eV (22%) too high. In rev-vdW-DF2, 29 differences between them of over 0.2 eV (0.87 on average) were 58% off, and 86% had the right sign. So rev-vdW-DF2 missed our pass mark (0.2 eV and 25%, with differences under 50% off and 85% right in sign). RPBE met it. Trends between faces are barely tested. No measured case had a halogen, a precursor or a large ligand, or was on Mo or a silicide.", "That check is of clean faces. Among spectators only two values were checked, water's binding among O on Ru and CO's barrier to burning among O on Rh (with 0.44 of a layer, against the measured 0.5), and the mean absolute error was 0.18 eV (20% of the mean size) in rev-vdW-DF2, 0.33 (37%) in r²SCAN+rVV10, 0.18 (21%) in optB88-vdW and 0.27 (30%) in RPBE. These are too few for a pass.", "A lower arrangement may exist. A fragment that is no step's reactant has seldom had such a start.", "Of 161 random states and tops on covered faces, a search twice as long from another seed found one lower by over 0.1 eV for 29 (18%), by 1.12 eV at most, and only a higher one for 25. It found one for 1 of the 2 that had none.", "In 14 random cases with no spin in the narrower cells, VASP's r²SCAN+rVV10 gave the saddles' heights over their two ends within 0.008 eV of this program's on average (1.0% of their mean size), and 0.04 eV at worst."], "outcome": "The top is a saddle that was converged on DFT's forces, with a negative curvature along its mode. DFT relaxations from its two sides gave the structures before and after it. Those could stop at 0.05 eV/Å, so either may be a shelf and no true minimum.", "top_above_the_reactants_eV": {"covered": {"rev-vdW-DF2": 1.2, "r²SCAN+rVV10": 1.18, "optB88-vdW": 1.3, "RPBE": 1.39, "range": "0.21 eV, 17% of their mean size (0.12 eV without RPBE)"}, "clean": {"rev-vdW-DF2": 0.84, "r²SCAN+rVV10": 0.85, "optB88-vdW": 0.93, "RPBE": 0.82}}, "top_above_the_products_eV": {"covered": {"rev-vdW-DF2": 0.88, "r²SCAN+rVV10": 0.9, "optB88-vdW": 0.89, "RPBE": 1.48, "range": "0.60 eV, 58% of their mean size (0.02 eV without RPBE)"}, "clean": {"rev-vdW-DF2": 0.3, "r²SCAN+rVV10": 0.32, "optB88-vdW": 0.31, "RPBE": 0.42}}, "reaction_energy_eV": {"covered": {"rev-vdW-DF2": 0.32, "r²SCAN+rVV10": 0.28, "optB88-vdW": 0.41, "RPBE": -0.08, "range": "0.49 eV, 180% of their mean size (0.13 eV without RPBE)", "signs": "differ, but only by RPBE's"}, "clean": {"rev-vdW-DF2": 0.55, "r²SCAN+rVV10": 0.53, "optB88-vdW": 0.62, "RPBE": 0.39}}, "rise_of_the_top_from_the_clean_face_eV": {"rev-vdW-DF2": 1.22, "r²SCAN+rVV10": 1.31, "optB88-vdW": 1.18, "RPBE": 1.67, "range": "0.49 eV, 36% of their mean size (0.13 eV without RPBE)", "signs": "agree"}, "rates": {"about": "By transition-state theory, at kT/h over the highest in free energy of the top and the two sides, with no tunnelling, diffusion or count of equivalent paths. Where two fragments meet, a constant is per site, and is to be multiplied by both coverages. The adsorbate's atoms vibrate harmonically on a rigid slab, with imaginary modes and those under 50 cm⁻¹ raised to that, which understates the entropy of what is loosely bound. They leave out the layer's own vibrations and the entropy of its arrangements.", "°C": [200, 300, 400], "forward": {"rev-vdW-DF2_zero_point_change_to_the_top_eV": 0.03, "rev-vdW-DF2_prefactor_over_the_top_at_300_°C_per_s": "1.3e+10", "log10_rate_constant_per_s": {"rev-vdW-DF2": [-2.7, -0.6, 0.8], "r²SCAN+rVV10": [-2.5, -0.5, 1.0], "optB88-vdW": [-3.8, -1.5, 0.1], "RPBE": [-4.8, -2.4, -0.6], "range": [2.3, 1.9, 1.6], "range_without_RPBE": [1.3, 1.0, 0.9]}}, "backward": {"rev-vdW-DF2_zero_point_change_to_the_top_eV": -0.05, "rev-vdW-DF2_prefactor_over_the_top_at_300_°C_per_s": "1.4e+11", "log10_rate_constant_per_s": {"rev-vdW-DF2": [2.3, 3.8, 4.9], "r²SCAN+rVV10": [2.1, 3.7, 4.8], "optB88-vdW": [2.1, 3.7, 4.8], "RPBE": [-4.1, -1.5, 0.4], "range": [6.4, 5.3, 4.5], "range_without_RPBE": [0.2, 0.1, 0.1]}}}, "in_rev-vdW-DF2": {"apart": {"H2*": "it lies clear of the slab", "Cl*": "Cl to 1 Al and 1 Ni", "HCl*": "it lies clear of the slab", "H*": "H to 1 Al and 2 Ni"}, "along_the_path": {"before": {"eV_against_the_top_on_the_structures_mesh": -0.54, "parting_H1–H2_Å": 0.86, "forming_H1–Cl3_Å": 2.22, "bonded": "H to 1 Ni (×2); Cl to 1 Al"}, "top": {"eV_against_the_top_on_the_structures_mesh": 0.0, "parting_H1–H2_Å": 1.29, "forming_H1–Cl3_Å": 1.4, "bonded": "H to 1 Ni; Cl to 1 Al"}, "after": {"eV_against_the_top_on_the_structures_mesh": -0.5, "parting_H1–H2_Å": 2.98, "forming_H1–Cl3_Å": 1.3, "bonded": "H to 1 Al and 2 Ni"}}, "at_the_top": {"bonds_to_the_slab_Å": {"H2–Ni(s)": [1.52], "Cl3–Al(s)": [2.54]}, "own_bonds_Å": {"H1–Cl3": 1.4}, "bader_charge_e": -0.43, "bader_charges_e": {"H1": 0.31, "H2": -0.29, "Cl3": -0.45}, "work_function_eV": {"the_layer_alone": 5.05, "with_it": 5.4}, "wavenumbers_cm-1": "210i 111 117 330 558 627 722 1401 1892", "to_the_nearest_spectators_Å": ["H2–Cl(l) 2.59", "Cl3–Cl(l) 3.39", "Cl3–Cl(l) 3.45"], "structure_Å": "H1 0.00 0.00 1.86; H2 -0.89 0.42 1.03; Cl3 1.21 -0.22 2.53; Ni(s) -0.81 -0.05 -0.42; Al(s) 1.61 -0.11 0.03; Cl(l) -3.21 1.33 1.73; Cl(l) 3.46 2.31 2.37; Cl(l) 2.43 -3.36 1.81"}}, "run_times": ["a search for a fragment's layers with the learned potential PET-MAD (80 atoms): 1,263 s on 16 vCPUs (AMD EPYC).", "anneals by molecular dynamics, and relaxations with a learned potential, and not DFT (72 atoms): 141 s on one shared H100.", "relaxations with a learned potential, and not DFT (72 atoms): 2 s on one shared H100.", "rev-vdW-DF2 relaxation of a slab in our DFT code, 5 runs (72 atoms): 36 to 151 s each on 16 vCPUs (AMD EPYC, Intel Xeon).", "rev-vdW-DF2 single point on a slab in our DFT code, with a search for lower electronic states, 4 runs (72 to 75 atoms): 16 to 555 s each on 16 vCPUs (AMD EPYC, Intel Xeon).", "a search for a fragment's poses with the learned potential PET-MAD (66 atoms): 73 s on 16 vCPUs (AMD EPYC).", "a search for a step's saddles with the learned potential PET-MAD, 2 runs (67 to 75 atoms): 1,307 to 1,834 s each on 16 vCPUs (AMD EPYC).", "a search for a fragment's poses among spectators with the learned potential PET-MAD (74 atoms): 293 s on 16 vCPUs (Intel Xeon).", "rev-vdW-DF2 search for a saddle and its ends in our DFT code, with the learned potential PET-MAD choosing the steps (75 atoms): 634 s on 16 vCPUs (Intel Xeon).", "r²SCAN+rVV10 single point on a slab in our DFT code, with a search for lower electronic states, 2 runs (72 to 75 atoms): 93 to 108 s each on 16 vCPUs (AMD EPYC).", "optB88-vdW single point on a slab in our DFT code, with a search for lower electronic states, 2 runs (72 to 75 atoms): 37 to 126 s each on 16 vCPUs (AMD EPYC, Intel Xeon).", "RPBE single point on a slab in our DFT code, with a search for lower electronic states, 2 runs (72 to 75 atoms): 32 to 35 s each on 16 vCPUs (AMD EPYC, Intel Xeon).", "rev-vdW-DF2 force constants of an adsorbate by finite differences in our DFT code (75 atoms): 357 s on 16 vCPUs (Intel Xeon)."]}